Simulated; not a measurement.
{"formula": "CsErGeSe3", "space_group": "P2_1/m", "property": "refractive index and optical absorption", "method": {"name": "r²SCAN+rVV10 by independent particles, moved to HSE06's gap, without excitons, local fields, phonons or spin–orbit coupling", "program": "our DFT code", "known_error": "We have no test with 4f electrons held in the core, and in our tests on 54 other crystals with direct gaps over 1.2 eV, it missed the refractive index measured below the gap by 3% on average."}, "notes": ["The 4f electrons of Er are held in the core, so every transition from or to them is missing, and the real crystal can absorb light below these onsets.", "The onsets share the error of HSE06's gap. In our tests on six semiconductors with 4f electrons in the core, HSE06's gap was narrower than the measured one, mostly an edge of absorption, by 0.35 eV on average and by up to 0.6.", "The remaining notes are on the crystal's structure and ground state.", "Er is calculated as trivalent, with its 4f electrons held in the core, so their moment and levels are left out. Its PAW file is pslibrary's, regenerated with an added f projector that was set by agreement with VASP.", "The gap in r²SCAN+rVV10 is typically 20 to 30% too narrow, by our tests."], "values": {"refractive_index_at_long_wavelengths": 2.58, "electronic_permittivity": 6.63, "refractive_index_at_589_nm": 3.04, "refractive_index_at_589_nm_by_polarisation": {"at 19° from c": 2.52, "at 42° from a": 2.64, "along b": 3.8}, "birefringence_at_long_wavelengths": 0.451, "birefringence_at_589_nm": 1.278, "abbe_number": null, "onset_of_direct_absorption_at_1_per_μm_eV": 1.68, "onset_above_band_gap_eV": 0.15, "onset_of_direct_absorption_at_10_per_μm_eV": 2.3, "direct_absorption_at_589_nm_per_μm": 2.3, "efficiency_of_an_ideal_solar_cell_0.5_μm_thick_by_direct_absorption_percent": 25.2}, "structure": {"cell": {"a": 9.054, "b": 4.009, "c": 11.356, "beta": 112.92}, "sites": [["Cs", "2e", 0.2299, 0.25, 0.2759], ["Er", "2e", 0.6303, 0.25, 0.156], ["Ge", "2e", 0.1262, 0.25, 0.5578], ["Se", "2e", 0.1266, 0.25, 0.773], ["Se", "2e", 0.6029, 0.25, 0.9027], ["Se", "2e", 0.6753, 0.25, 0.4196]], "relaxed_in": "r²SCAN+rVV10", "starting_structure": "a calculated one from the Alexandria database"}, "ground_state": {"method": "r²SCAN+rVV10", "program": "our DFT code", "energy_above_hull_meV_per_atom": 18, "magnetic_order_without_4f_moments": "none"}, "notes_on_the_results": {"notes": ["Every transition is moved up by 0.34 eV, which makes the least direct gap 1.61 eV, as in HSE06. The band gap in HSE06 is 1.53 eV, and without phonons nothing is absorbed between the two.", "The transition across r²SCAN+rVV10's least direct gap, at Γ, is weak: its Kane energy 2|p|²/m is 0.37 eV, as a mean over polarisations. The first transition at that point whose mean Kane energy is 1 eV or more lies 1.12 eV higher.", "Some polarisation reaches 1 per μm at 1.62 eV, and at 2.49 eV all of them do, a spread of 0.87 eV. The first polarisation lies nearly perpendicular to the bc plane and the last along c, 83° apart.", "Up to 9 eV, the mean ε₂, smoothed by 0.1 eV, has peaks of 5.6 at 2.5 eV, 9.6 at 4.0 eV and 8.0 at 6.6 eV.", "Light of 589 nm lies above the direct gap, so the index there is the real part of a complex one, which we haven't tested and which can change fast with the wavelength. The mean index doesn't rise from 656 nm to 486, where it is 2.90 and 2.71, so it has no Abbe number.", "Sunlight (AM1.5G) offers 28.0 mA/cm² above the band gap of 1.53 eV, of which a film 500 nm thick on a mirror, with no reflection at its front, absorbs 22.3 by direct transitions. With only the radiative loss of a perfect absorber with that gap, a film's efficiency would be 25.2%."]}, "run_times": {"this_property": ["Our DFT code, HSE06 single point with band energies (12 atoms, 48 k-points, bands at 3 k-points): 3.0 min on 32 vCPUs (Intel Xeon).", "Our DFT code, r²SCAN+rVV10 single point with independent-particle optics (12 atoms, 48 k-points, 159 bands, k·p interpolation between the k-points): 2.0 min on 4 vCPUs (Intel Xeon).", "Our DFT code, r²SCAN+rVV10 single point with independent-particle optics (12 atoms, 48 k-points, 1 k-point for the optics, 30 empty bands): 90 s on 4 vCPUs (Intel Xeon).", "Together these used 1.8 vCPU-hours."]}}